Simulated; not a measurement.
{"molecule": "La(SH)2", "what": "The cross section and rate for the ionisation of bis(sulfanyl)lanthanum by electrons, with its polarisability, in the gas", "formula": "H2LaS2", "ligands": {"SH": "sulfanyl"}, "about": "Each species is calculated as one molecule in vacuum, in its lowest form found. Molecules are chosen to fill series, and some have never been made.", "series": ["The ions of M(SH)2, in the gas", "The ions of LaX2, in the gas", "The ions of La(SH)ₙ, in the gas"], "method": {"structure": "The lowest form found of the neutral, a doublet, from starts that the learned potential OrbMol-v2 proposed. It was relaxed in ωB97X-D3(BJ), in PySCF.", "cross_section": "The binary-encounter-Bethe (BEB) model of Kim and Rudd (Phys. Rev. A 50, 3954), a formula with no fitted constant, on the binding and kinetic energies of Hartree–Fock orbitals from PySCF 2.15.1. Those are in def2-TZVP. The level with the largest share (99%) of the orbital that ωB97X-D3(BJ)'s ion lacks is moved to ωB97M-V's vertical ionisation energy, as is any that lies above that, and the others keep Hartree–Fock's energies, which are often too deep. The rates depend strongly on those levels, so they're rougher than the peak. It's the total over all the ions that a collision gives, but leaves out excitation followed by autoionisation. Orbitals of like energies are listed together. Atoms beyond Ne have that basis uncontracted, and SBKJC core potentials, after Huo and Kim (Chem. Phys. Lett. 319, 576). Ionisation from those cores is left out.", "on_G₀W₀'s_levels": "The same sum, on ωB97X-D3(BJ)'s orbitals in that basis, with their binding energies from PySCF's G₀W₀ (density-fitted, by analytic continuation), and with no level moved. Each estimates a band of the photoelectron spectrum, without spin–orbit coupling, though beyond about 20 eV a real band often breaks up into satellites. Levels that DFT puts deeper than 40 eV only keep DFT's energies, and are marked so. A level's make-up is Löwdin's, in the free atoms' orbitals. Each spin has levels of its own, which only roughly stand for the ion's multiplets.", "dipole_and_polarisability": "ωB97M-V without its VV10 term, in PySCF, with all electrons in x2c-TZVPPall and diffuse functions. The polarisability is the electronic part alone, from the dipole in small static fields."}, "checks_against_measurements": ["On 1 measured peak cross section of a transition metal's compound, BEB on Hartree–Fock's levels is off by 0.30 Å² (2.0%), but that is too few to judge. BEB on G₀W₀'s levels is off by 9.7%.", "The rates, and the cross sections away from the peak, aren't checked.", "On 23 measured first photoelectron bands of transition metals' compounds (mostly closed shells), G₀W₀ is off by a mean of 0.25 eV (2.6%) and at most 0.7 eV, which passes the limit of 5% that was set beforehand. Their deeper levels aren't checked.", "On 16 measured polarisabilities (of hydrides, halides, three metallocenes and OsO4), ωB97M-V is off by a mean of 0.31 Å³ (3.6%), which passes the limit of 6% that was set beforehand, as do its trends. It had no case like this one, so this counts as unchecked."], "vertical_ionisation_energy_eV": {"ωB97M-V": 5.7, "PBE0-D3(BJ)": 5.8, "r²SCAN-D4": 5.79, "B2GP-PLYP-D3(BJ)": 5.78, "CCSD(T)": 5.79}, "Hartree–Fock_orbitals_[binding_eV,kinetic_eV,electrons]": [[5.9, 10.3, 1, "moved to the ionisation energy"], [9.7, 17.0, 4], [10.3, 19.5, 4], [14.0, 18.1, 4], [24.5, 14.5, 4], [28.3, 24.7, 1], [29.0, 22.9, 3], [29.3, 21.0, 2], [49.5, 17.1, 2]], "BEB_cross_section_Å²": {"8 eV": 1.09, "10 eV": 1.92, "12 eV": 3.76, "15 eV": 6.36, "20 eV": 9.75, "30 eV": 13.2, "50 eV": 15.2, "70 eV": 14.9, "100 eV": 13.7, "200 eV": 9.99, "500 eV": 5.52, "1000 eV": 3.26}, "its_peak": {"eV": 54, "Å²": 15.2}, "BEB_rate_coefficient_for_Maxwellian_electrons_m³_per_s": {"kT = 2 eV": {"value": 2.8e-15, "with_the_methods'_highest_and_lowest_ionisation_energies": [2.6e-15, 2.8e-15]}, "kT = 3 eV": {"value": 1.2e-14, "with_the_methods'_highest_and_lowest_ionisation_energies": [1.1e-14, 1.2e-14]}, "kT = 5 eV": {"value": 4.5e-14, "with_the_methods'_highest_and_lowest_ionisation_energies": [4.4e-14, 4.5e-14]}, "kT = 10 eV": {"value": 1.6e-13, "with_the_methods'_highest_and_lowest_ionisation_energies": [1.5e-13, 1.6e-13]}}, "on_G₀W₀'s_levels": {"G₀W₀_levels_[binding_eV,kinetic_eV,electrons,make-up]": [[5.9, 12.0, 1, "51% La 6s, 43% La 5d"], [9.3, 17.3, 4, "90% S 3p"], [9.7, 19.6, 4, "84% S 3p"], [13.2, 18.1, 4, "56% S 3p, 24% H 1s"], [20.9, 13.9, 4, "66% S 3s"], [26.0, 23.3, 4, "96% La 5p"], [26.3, 22.5, 2, "92% La 5p"], [44.6, 17.3, 2, "98% La 5s", "DFT's"]], "BEB_cross_section_Å²": {"8 eV": 0.9, "10 eV": 2.0, "12 eV": 4.14, "15 eV": 7.07, "20 eV": 10.7, "30 eV": 14.6, "50 eV": 16.7, "70 eV": 16.4, "100 eV": 14.9, "200 eV": 10.9, "500 eV": 5.97, "1000 eV": 3.52}, "its_peak": {"eV": 54, "Å²": 16.7}, "BEB_rate_coefficient_for_Maxwellian_electrons_m³_per_s": {"kT = 2 eV": 2.7e-15, "kT = 3 eV": 1.2e-14, "kT = 5 eV": 4.9e-14, "kT = 10 eV": 1.7e-13}, "agreement": "Its first level, at 5.85 eV, is 3% above ωB97M-V's vertical ionisation energy. Its peak is 10% above that on Hartree–Fock's levels, and its rate at kT = 3 eV is 4% above theirs."}, "in_ωB97M-V": {"dipole_moment_D": 4.84, "mean_polarisability_Å³": "It has no value, since the dipole didn't change linearly with the field."}, "atoms_in_ωB97X-D3(BJ)_Å": "La 0.000 0.000 0.000; S 0.428 -2.621 0.077; H 1.747 -2.527 -0.153; S 2.278 1.356 -0.061; H 2.143 1.684 1.241", "run_times": ["ωB97X-D3(BJ) relaxations of a neutral species, with its vibrations, and its single points in four functionals and with spin–orbit coupling, and its ions at that structure, its Hartree–Fock orbitals and its dipole in small fields, in PySCF (5 atoms): 916 s on 4 vCPUs (AMD EPYC).", "ωB97X-D3(BJ) single points of a neutral and its cation, with the neutral's Hartree–Fock orbitals and G0W0 levels, in PySCF (5 atoms): 46 s on 4 vCPUs (AMD EPYC)."]}